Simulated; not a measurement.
{"formula": "ReB4", "space_group": "P6_3/mmc", "property": "relaxed structure and ground state", "method": {"name": "r²SCANh", "program": "dft", "in_general": "The crystal is relaxed with density functional theory in a plane-wave PAW code, using r²SCANh, a hybrid of r²SCAN with a tenth of exact exchange, with spin. DFT starts from a learned potential's guess (PET-MAD or PET-OMat) where that lies near the starting structure, and from the starting structure too where the guess goes far. A few collinear magnetic orders are tried wherever a moment survives, and the relaxation keeps the starting symmetry unless such an order lowers it. All this is at 0 K, for perfectly ordered crystals, without zero-point energy, spin–orbit coupling, a Hubbard U or long-range dispersion forces. Here r²SCAN relaxes each crystal first and searches its magnetic orders. r²SCANh then relaxes it again on a coarser k-mesh, and its energy is corrected to the usual mesh by the change that r²SCAN shows between the two. That leaves an error of about 2 meV per atom in an insulator, and up to 20 in a metal. Where both functionals give a crystal no moments and a gap of over 0.15 eV, and r²SCAN shows that the coarser mesh displaces its structure, that is corrected in the same way."}, "notes": ["r²SCANh began from r²SCAN's result, and ran on a coarser k-mesh. Its energy is corrected to the usual mesh by the change that r²SCAN shows between the two, which in a metal leaves it uncertain by 5 to 20 meV per atom."], "structure": {"cell": {"a": 2.918, "c": 10.774}, "sites": [["Re", "2c", "1/3", "2/3", 0.25], ["B", "4f", "1/3", "2/3", 0.0418], ["B", "4f", "1/3", "2/3", 0.6156]], "relaxed_in": "r²SCANh", "starting_structure": "a guess, made by putting its elements into the structure of WB4 from the Open Quantum Materials Database", "before_relaxation": {"space_group": "P6_3/mmc", "cell": {"a": 2.951, "c": 10.999}, "sites": [["Re", "2c", "1/3", "2/3", 0.25], ["B", "4f", "1/3", "2/3", 0.0454], ["B", "4f", "1/3", "2/3", 0.6109]]}}, "values": {"volume_Å3_per_atom": 7.95, "density_g_per_cm3": 9.59, "formation_energy_eV_per_atom": -0.215, "band_gap_eV": 0.0, "magnetic_order": "none"}, "notes_on_the_results": {"notes": ["Relaxed ReB₄: space group P6_3/mmc, 10 atoms in the primitive cell, 7.95 Å³ per atom, 9.59 g/cm³", "Neighbours: Re has 8 B (6 at 2.22 and 2 at 2.24 Å) and 6 Re at 2.92 Å. B1 has 7 B (1 at 1.70, 3 at 1.86 and 3 at 1.91 Å) and 1 Re at 2.24 Å. B2 has 4 B (1 at 1.70 and 3 at 1.86 Å) and 3 Re at 2.22 Å.", "Formation energy: −0.215 eV per atom, from hcp Re (space group P6_3/mmc) and α-rhombohedral B (space group R-3m).", "Magnetism: no moments. No lower state with moments came from a search in r²SCAN, or from a start with high spins in r²SCANh.", "r²SCAN had relaxed the crystal to 8.01 Å³ per atom.", "Band gap (r²SCANh): none, so it is a metal."]}, "run_times": {"this_calculation": ["The learned potential PET-MAD, first guess at the structure, which DFT may not use (10 atoms): 10 s on 4 vCPUs (AMD EPYC).", "r²SCAN single point, 6 runs (10 atoms): from 3 s (243 k-points) to 10 s (576 k-points, spin-polarised, light settings) on 4 vCPUs (AMD EPYC), summing to 40 s.", "r²SCAN relaxation (10 atoms, 676 k-points, 6 steps): 6 s on 4 vCPUs (AMD EPYC).", "r²SCAN relaxation (10 atoms, 1,445 k-points, 5 steps): 6 s on 16 vCPUs (AMD EPYC).", "r²SCANh single point, 3 runs (10 atoms, 243 k-points): from 11 s to 25 s (spin-polarised) on 16 vCPUs (AMD EPYC), summing to 60 s.", "r²SCANh relaxation (10 atoms, 243 k-points, 5 steps): 43 s on 16 vCPUs (AMD EPYC).", "Together these used 33 vCPU-minutes."]}}